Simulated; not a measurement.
{"formula": "BaHfOS2", "space_group": "P4/mmm", "property": "Seebeck coefficient against doping and temperature", "of": {"carriers": "holes"}, "method": {"name": "Boltzmann equation at a constant relaxation time, on r²SCAN's bands with spin–orbit coupling", "program": "The DFT code and BoltzTraP2 26.3.1", "known_error": "In our only tests with gaps over 1 eV in r²SCAN, on three oxides and TiCoSb, whose gaps reach 2.2 eV, it fell short of all 14 measured coefficients, typically by a third."}, "notes": ["BoltzTraP2 interpolated the bands from 219 k-points that symmetry leaves distinct, and misses further points near the edges by about 1 meV.", "Each mass is that of one parabolic band with as many holes and the same conductivity or Seebeck coefficient.", "The values without an axis are for grains of all orientations side by side.", "While one sign of carrier conducts, the coefficient depends on how the relaxation time changes with energy, and not on its length. The second set of values has scattering in proportion to the density of states, which in doped crystals missed measurements by more, nearly always falling short, and sometimes had the wrong sign.", "Doping only moves the Fermi level in the static crystal's bands, which is crude at 10²¹ per cm³. Phonon drag and polarons are left out, and whether the crystal can be so doped or so heated isn't calculated.", "The remaining notes are on the crystal's structure and ground state.", "The gap in r²SCAN is typically 20 to 30% too narrow, by our tests."], "caution": "Some of these results are doubtful; see the notes after them.", "values": {"net_doping_per_cm3": [1e+18, 1e+19, 1e+20, 1e+21], "seebeck_coefficient_microvolt_per_K": {"300 K": [625, 430, 252, 104], "600 K": [750, 553, 357, 178], "900 K": [812, 615, 418, 229]}, "seebeck_coefficient_with_scattering_by_density_of_states_microvolt_per_K": {"300 K": [472, 280, 129, 64], "600 K": [637, 440, 254, 111], "900 K": [703, 520, 326, 153]}, "seebeck_coefficient_by_axis_microvolt_per_K": {"a": {"300 K": [614, 420, 244, 102], "600 K": [744, 546, 351, 174], "900 K": [807, 609, 412, 225]}, "c": {"300 K": [673, 476, 284, 113], "600 K": [774, 576, 378, 192], "900 K": [829, 631, 434, 241]}}, "conductivity_over_relaxation_time_1e18_per_ohm_m_s": {"300 K": [0.024, 0.24, 2.3, 22], "600 K": [0.022, 0.22, 2.2, 21], "900 K": [0.021, 0.21, 2.1, 20]}, "conductivity_over_relaxation_time_by_axis_1e18_per_ohm_m_s": {"a": {"300 K": [0.03, 0.3, 2.8, 25], "600 K": [0.026, 0.26, 2.5, 24], "900 K": [0.023, 0.23, 2.3, 22]}, "c": {"300 K": [0.013, 0.13, 1.4, 16], "600 K": [0.015, 0.15, 1.5, 16], "900 K": [0.016, 0.16, 1.6, 16]}}, "undoped_seebeck_coefficient_microvolt_per_K": {"900 K": -506}, "undoped_seebeck_coefficient_with_scattering_by_density_of_states_microvolt_per_K": {"900 K": -852}, "undoped_seebeck_coefficient_by_axis_microvolt_per_K": {"a": {"900 K": -585}, "c": {"900 K": 342}}, "undoped_conductivity_over_relaxation_time_1e18_per_ohm_m_s": {"900 K": 0.001}, "undoped_conductivity_over_relaxation_time_by_axis_1e18_per_ohm_m_s": {"a": {"900 K": 0.0014}, "c": {"900 K": 0.00027}}, "undoped_carriers_of_each_sign_per_cm3": {"900 K": 1e+16}, "fermi_level_below_the_valence_band_top_eV": {"300 K": [-0.1, -0.04, 0.02, 0.13], "600 K": [-0.29, -0.17, -0.05, 0.1], "900 K": [-0.5, -0.33, -0.14, 0.05]}, "conductivity_mass_in_electron_masses": {"300 K": [1.2, 1.2, 1.2, 1.3], "600 K": [1.3, 1.3, 1.3, 1.3], "900 K": [1.4, 1.4, 1.4, 1.4]}, "seebeck_mass_in_electron_masses": {"300 K": [2.8, 2.8, 3.2, 3.8], "600 K": [3.7, 3.7, 3.7, 4.0], "900 K": [4.0, 4.0, 4.0, 4.1]}, "highest_power_factor_over_relaxation_time_1e10_W_per_m_K2_s": {"300 K": 24, "600 K": 68, "900 K": 110}, "doping_at_that_power_factor_per_cm3": {"300 K": 8e+20, "600 K": 1e+21, "900 K": 1e+21}, "seebeck_coefficient_at_that_power_factor_microvolt_per_K": {"300 K": 115, "600 K": 178, "900 K": 229}, "gap_of_these_bands_eV": 1.51}, "structure": {"cell": {"a": 5.128, "c": 4.062}, "sites": [["Ba", "1a", 0, 0, 0], ["Hf", "1d", 0.5, 0.5, 0.5], ["O", "1c", 0.5, 0.5, 0], ["S", "2e", 0, 0.5, 0.5]], "relaxed_in": "r²SCAN", "starting_structure": "a calculated one from the Alexandria database"}, "ground_state": {"method": "r²SCAN", "program": "dft", "energy_above_hull_meV_per_atom": 89, "magnetic_order": "none"}, "notes_on_the_results": {"notes": ["The bands have a gap of 1.51 eV, against a gap of 1.53 eV without spin–orbit coupling.", "Within 0.3 eV of their top, the valence bands have maxima at A (one valley), at Γ (one valley, shared by 2 bands, 0.04 eV lower), at A (one valley, 0.06 eV lower), at A (one valley, 0.09 eV lower) and further off at other points. Valleys with a barrier of under 15 meV between them count as one.", "At 900 K and light doping, the undoped crystal's own electrons and holes shrink the second set's values, which then hang on the gap.", "The undoped values hang on the gap, and the coefficient above all on the assumption that electrons and holes have the same relaxation time. At 900 K they hold only for a perfect crystal, since a real one's defects can outnumber so few carriers. At 900 K the coefficient can be tens of μV/K off, since the sums count no state over 18 kT from the Fermi level. At 300 and 600 K the gap is too wide for the sums to give them.", "The highest power factor is sought among the dopings of 10¹⁷ to 10²¹ per cm³ that give the coefficient the carriers' own sign, and leave the Fermi level within 0.5 eV of the gap. At 600 and 900 K it is still rising at one of those limits."]}, "run_times": {"this_property": ["r²SCAN+SOC single point with band energies (5 atoms, 96 k-points, bands at 48 k-points): 11 s on 4 vCPUs (AMD EPYC).", "r²SCAN+SOC single point with band energies, 2 runs (5 atoms, 96 k-points): 5 s (bands at 64 k-points) and 7 s (bands at 143 k-points) on 16 vCPUs (AMD EPYC).", "BoltzTraP2, band interpolation and Boltzmann transport (5 atoms, 7 bands, 219 irreducible k-points): 4 s on 4 vCPUs (AMD EPYC).", "BoltzTraP2, band interpolation and search for valleys (5 atoms, 7 bands, 219 irreducible k-points): 2 s on 4 vCPUs (AMD EPYC).", "Together these used 4.3 vCPU-minutes."]}}